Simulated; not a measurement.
{"formula": "CaZnV2O6", "space_group": "P-1", "property": "a calculation that gave no result", "of": {"calculation": "magnetocrystalline anisotropy", "settings": {"functional": "r2SCAN", "self-consistent": false}}, "method": {"name": "magnetocrystalline anisotropy, for the crystal as relaxed in r²SCAN+U (U = 1 eV on V)", "program": "dft"}, "notes": ["The remaining notes are on the crystal's structure and ground state.", "r²SCAN+U can choose the wrong magnetic order, or give one to a crystal that really has none.", "A U can give moments to a compound with one d electron that really has none, as it does the metal SrVO₃, and VO₂, whose ions really pair.", "With a U, an order of the d orbitals can distort a crystal far more than it really does."], "caution": "The crystal's structure or ground state is in some doubt; see the notes after the results.", "structure": {"cell": {"a": 6.01, "b": 6.882, "c": 7.212, "alpha": 96.79, "beta": 106.15, "gamma": 106.65}, "sites": [["Ca", "2i", 0.2185, 0.0642, 0.3716], ["Zn", "2i", 0.2674, 0.8195, 0.7193], ["V", "2i", 0.1916, 0.5838, 0.2527], ["V", "2i", 0.3178, 0.2769, 0.9348], ["O", "2i", 0.0102, 0.7218, 0.1266], ["O", "2i", 0.0641, 0.347, 0.3123], ["O", "2i", 0.2096, 0.0821, 0.696], ["O", "2i", 0.3554, 0.775, 0.4758], ["O", "2i", 0.4009, 0.1438, 0.1121], ["O", "2i", 0.4018, 0.5543, 0.1141]], "relaxed_in": "r²SCAN+U (U = 1 eV on V)", "starting_structure": "a calculated one from the Alexandria database"}, "ground_state": {"method": "r²SCAN+U", "program": "dft", "energy_above_hull_meV_per_atom": 98, "magnetic_order": "ferromagnetic", "kind_of_order_is_decided_in_this_method": false}, "notes_on_the_results": {"notes": ["The anisotropy is not settled, since second variation couldn't be solved, and self-consistent runs alone aren't made for an order of so low a symmetry. The finest k-mesh has 60 points, with a smearing of 0.05 eV.", "The remaining notes are on the crystal's structure and ground state.", "The crystal's relaxation moved far from the starting structure.", "The crystal's relaxation began in space group C2/c with 20 atoms in the primitive cell, and didn't keep that symmetry.", "The magnetic order is undecided, since an order that lay near or below parallel spins in rougher runs has no final run on this structure."]}, "run_times": {"this_calculation": ["r²SCAN single point with force-theorem magnetic anisotropy, stopped by an error (20 atoms, 60 k-points, spin-polarised): 62 s on 16 vCPUs (AMD EPYC).", "r²SCAN single point (20 atoms, 60 k-points, spin-polarised): 27 s on 16 vCPUs (AMD EPYC).", "pymatgen, Ewald sums of magnetic dipoles: 1 s on 4 vCPUs (AMD EPYC).", "Together these used 24 vCPU-minutes."]}}